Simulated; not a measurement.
{"formula": "ZnTa2O6", "space_group": "P4_2/mnm", "property": "point defect", "of": {"defect": "W on Ta's site"}, "method": {"name": "r²SCAN supercell at one k-point, searched from several starting structures in PBEsol, relaxed in VASP, given its energies by single points in our DFT code, corrected for its size, and set against HSE06's band edges", "program": "VASP 6.6.1 for the supercells' structures, with our DFT code for their energies, our DFT code for the band edges and the permittivity, our DFT code for the search for higher spins, and pydefect 0.10.1 for the correction", "known_error": "Twenty donors' levels were 0.15 eV from measured ones on average, but the seven deeper than 0.1 eV were 0.4 off and the worst 1.4; formation energies were 0.5 eV off for Schottky and Frenkel pairs, nearly all in halides, and a like calculation of neutral oxygen vacancies was 0.8 eV off. All those tests but the oxygen vacancies' had VASP's energies for the supercells, and not our DFT code's. For those energies the cells weren't relaxed again in our DFT code, which would usually change the energies only slightly. A capture's relaxation and emission peak are more sensitive to that."}, "notes": ["Charges from +1 to −3 were calculated, in a supercell of 72 atoms whose images lie 9.5 Å apart. There, at one mean-value k-point, away from Γ, VASP relaxed 17 defect structures with PBEsol, and then, with r²SCAN, the best at each charge that the defect held. A relaxation stops, often at its first step in the second functional, once it is predicted to gain under 4 meV more in the first or 8 meV in the second, and that gain is counted. One that runs out of steps may have up to 50 meV left. The size correction (after Kumagai and Oba) uses a static permittivity of 38 to 40 by axis.", "The remaining notes are on the crystal's structure and ground state.", "In a wide-gap oxide of Ti, V, Nb, Ta, Mo or W, the gap in r²SCAN is typically 0 to 15% below the measured edge of absorption, by our tests."], "caution": "Some of these results are doubtful; see the notes after them.", "values": {"host_band_gap_eV": 4.47, "stable_charges": [1, 0, -1, -2, -3], "transition_levels": [{"charges": "+1/0", "above_valence_band_eV": 3.37, "below_conduction_band_eV": 1.1}, {"charges": "0/-1", "above_valence_band_eV": 3.61, "below_conduction_band_eV": 0.86}, {"charges": "-1/-2", "above_valence_band_eV": 3.93, "below_conduction_band_eV": 0.54}, {"charges": "-2/-3", "above_valence_band_eV": 4.29, "below_conduction_band_eV": 0.18}], "formation_energy_with_fermi_level_at_valence_band_top_eV": {"+1": -2.75, "0": 0.62, "-1": 4.23, "-2": 8.15, "-3": 12.45}, "formation_energy_with_fermi_level_in_mid_gap_eV": -0.52, "growth_for_these_energies": {"favours_the_defect": "most", "chemical_potentials_from_elements_at_0_K_eV": {"W": -0.1, "Ta": -3.06}, "in_equilibrium_with": ["solid Ta₁₂WO₃₃ (structure by analogy)", "solid Zn₂W₃O₈ from our own calculations", "solid ZnWO₄ from the Materials Project"]}, "unpaired_electrons": {"+1": 0, "0": 1, "-1": 0, "-2": 1, "-3": 2}, "capture_of_a_carrier": {"charge_before": 0, "captures": "hole", "zero_phonon_line_eV": 3.37, "relaxation_energy_eV": 1.03, "mean_phonon_energy_meV": 76, "huang_rhys_factor": 13.5, "classical_barrier_to_nonradiative_capture_eV": 1.33, "emission_peak_if_radiative_eV": 2.34, "emission_width_at_300_K_eV": 0.7}}, "structure": {"cell": {"a": 4.739, "c": 9.188}, "sites": [["Zn", "2a", 0, 0, 0], ["Ta", "4e", 0, 0, 0.332], ["O", "4f", 0.3109, 0.3109, 0], ["O", "8j", 0.2957, 0.2957, 0.323]], "relaxed_in": "r²SCAN", "starting_structure": "a calculated one from the Materials Cloud three-dimensional crystals database, as copied in the data set Massive Atomic Diversity"}, "ground_state": {"method": "r²SCAN", "program": "our DFT code", "energy_above_hull_meV_per_atom": 7, "magnetic_order": "none"}, "notes_on_the_results": {"notes": ["Aligned by the mean electrostatic potential, HSE06's valence-band top lies 0.72 eV below r²SCAN's, and its conduction-band bottom 0.33 eV above r²SCAN's, whose gap is 3.42 eV with the supercell's settings. These values leave out spin–orbit coupling, which narrows the ground state's gap by 0.02 eV. Unless it is said below, a deep level stays put while those edges move, so its depth changes by that edge's shift.", "The formation energies and levels are from single points in our DFT code with r²SCAN, at the same k-point, on the structures that VASP relaxed: the perfect cell's and the defect's at charges of +1, 0, −1, −2 and −3. The elements' energies are our DFT code's too, as the chemical potentials are. The structures, the spins, the orbitals that decide which states count and the relaxation that follows a capture are VASP's. So are r²SCAN's own gap and band edges above, and the energy by which the perfect crystal traps a carrier, which therefore compares only roughly with the energies here.", "At a charge of +1, it has 6 O at 1.90 to 1.95 Å, where Ta had 6 O at 1.99 Å. At a charge of 0, with one unpaired electron and 78% of the atoms' spin on one W, it has 6 O at 1.91 to 2.02 Å, where Ta had 6 O at 1.99 Å. At a charge of −1, it has 6 O at 1.91 to 2.09 Å, where Ta had 6 O at 1.99 Å. At a charge of −2, with one unpaired electron and 64% of the atoms' spin on one W, it has 6 O at 1.98 to 2.11 Å, where Ta had 6 O at 1.99 Å. At a charge of −3, with two unpaired electrons and 59% of the atoms' spin on one W, it has 6 O at 2.01 to 2.12 Å, where Ta had 6 O at 1.99 Å.", "Where a closed shell's last filled and first empty orbitals lay close in energy and were at least partly localised, our DFT code relaxed it in r²SCAN both without spin and as a triplet. For the charge of −3, where they lay 0.28 eV apart, the triplet was then relaxed in VASP too, and there it lies 0.15 eV lower than the closed shell, and so takes its place. No state with opposed spins and no net moment was sought.", "At a charge of 0 the defect can capture a hole from the valence-band top, which frees 3.37 eV. The atoms then move, by 2.4 amu^½ Å in mass-weighted distance, and give 1.03 eV to phonons, so the emission peaks at 2.34 eV. Of that relaxation, 0.39 eV is the correction for the cell's size, mostly for the ions' polarisation beyond it. The motion and its forces are only those within the cell. By the forces that set off that motion, the phonons' mean energy is 76 meV, and so the Huang–Rhys factor is 14. That makes the band 0.66 eV wide at half its height in the cold, and 0.70 eV at 300 K. The two states' parabolas cross 1.3 eV up, which is the classical barrier to capture without light. Any error in HSE06's gap passes into these energies. Stiff modes rule the phonons' mean energy, so the Huang–Rhys factor is a lower bound. The hole is taken from its band's edge, though by this method it first traps itself in this crystal, by 0.40 eV, which would lower the zero-phonon line by as much. In our tests in GaN, this method's emission peaks were 0.15 to 0.9 eV too low.", "Where W has a partly filled d or f shell, its levels are less sure, since r²SCAN misplaces such a shell. That near the conduction-band bottom, and at so high a charge, (−2/−3) may not lie in the gap at all, given the error of the correction for the cell's size.", "O₂ is taken as no richer than at 1000 K and 1 bar, and all else is at 0 K. With the Fermi level less than 2.75 eV above the valence-band top, or less than 0.39 eV below the conduction-band bottom, its energy is below zero, so it would form until it had pushed the Fermi level back.", "The level (−2/−3) lies inside r²SCAN's own conduction band, and would leave the gap if it moved with that edge to HSE06's. By this method, the last electron at a charge of −2 and −3 is bound hardly more deeply, if at all, than one that traps itself in the perfect crystal, which gains 0.41 eV with its self-interaction avoided. So it may belong or pass to the host, and those charges may not be stable. The charge 0 is stable by only 0.12 eV, which is within this method's error, so it may not be stable at all. Each charge's spin was chosen in PBEsol, unless a triplet was run as above, and at a k-point that splits degenerate levels, so a higher one may be the true one. Only the nearest neighbours are listed, so longer bonds may be left out. In such a compound of Ta, HSE06's gap may be too wide as well as too narrow, and the levels' depths err with it. The edges' error also passes into the formation energies of charged states, and of those with a shallow or localised carrier.", "The remaining notes are on the crystal's structure and ground state.", "The crystal lies 7 meV per atom above another structure of this formula, a measured one (COD 2002311) in space group Pbcn."]}, "run_times": {"this_property": ["Our DFT code, r²SCAN single point, 7 runs: from 10 s (18 atoms, 75 k-points) to 47 s (72 atoms, 1 k-point, charged cell) on 4 vCPUs, summing to 3.9 min.", "Our DFT code, HSE06 single point with band energies (18 atoms, 32 k-points, bands at 1 k-point): 25 s on 16 vCPUs (AMD EPYC).", "Our DFT code, r²SCAN single point with band energies (18 atoms, 108 k-points, bands at 4 k-points): 9 s on 4 vCPUs (AMD EPYC).", "Our DFT code, r²SCAN DFPT Γ-point phonons, permittivity and Born charges with their ground state (18 atoms, 75 k-points, further k-points of its own for the field's response): 22 s on 16 vCPUs (AMD EPYC).", "pydefect, finite-size charge corrections, 22 runs: 2 to 4 s each on 4 vCPUs, summing to 60 s.", "Our DFT code, r²SCAN relaxation of a supercell's atoms, to compare its spins, 2 runs (72 atoms, 1 k-point): 49 s (2 steps) and 2.4 min (spin-polarised, 3 steps) on 4 vCPUs (Intel Xeon).", "Its runs, timed or not, include those on the perfect crystal, and any on an element, but not those behind its hull of competing phases."]}}